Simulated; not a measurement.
{"material": "amorphous Sb₂₄Te₇₆", "family": "infrared chalcogenide glasses", "design": {"base": "Te", "second": "Sb", "second_percent": 24, "third": null, "third_percent": 0, "fourth": null, "fourth_percent": 0}, "nominal_atomic_percent": {"Sb": 24.0, "Te": 76.0}, "method": "One cell of this glass, which learned potentials quenched from the melt and DFT then relaxed. One cell's values scatter about the glass's. The melts were cooled under a load, which was chosen to bring six trial glasses near their measured densities. So fast a quench leaves more disorder than a real glass has, and the composition may really crystallise or unmix. VASP then calculated the cells in r²SCAN+rVV10 at one k-point, without spin. A cell counts as relaxed if no force is over 0.15 eV/Å. A learned potential proposes how the ions follow a strain or a field, and directions in which it slides are pinned. That can leave one cell's modulus a fifth too high. The moduli are Voigt's averages, an upper bound. Neighbours are counted within 0.4 Å of the sum of their covalent radii but not across four-membered rings, and their means are over the atoms. The mean bond length averages each kind of bond's median. The formation energy is from the elements' crystals and molecules, whose runs had their own cutoff and k-meshes, with no correction. The electrons' responses are plain r²SCAN's. The spectrum is of independent electrons on a finer mesh, with the empty bands raised by HSE06's shift. Tauc's line is fitted where α is 100,000 to 400,000 per cm. The index is at 1550 nm, from that spectrum alone. The index leaves out the defects' absorption, below the Tauc gap or under 0.25 eV in r²SCAN. A nearly gapless cell's index can be a fifth from the others'.", "check_against_measurements": {"summary": "Against measurements on chalcogenide films and glasses, this method's mean error, and its root-mean-square error in a change, were: density 3% low and 4% (32 cases, and 1 with no value); Young's modulus 14% low and 20% (32 cases); index 7% high and 11% (18 cases); dielectric constant κ 4% high and 24% (8 cases, and 2 with no value); Tauc gap 22% low and 29% (27 cases). Over amorphous materials of all sorts, they were 1% high and 2% for 50 bond lengths, and 1% high and 13% for 53 coordination numbers. Between like materials the Tauc gap did no better than predicting no change. There were too few cases to judge dielectric constant κ. No formation energy or thermal conductivity was compared.", "properties": {"density": {"bar": "met", "least_change_taken_as_resolved": "10%"}, "Young's modulus": {"bar": "missed, with an error in a change of 20%, against a bar of 13% and 44% for predicting no change", "least_change_taken_as_resolved": "22%"}, "refractive index": {"bar": "missed, with an error in a change of 11%, against a bar of 3.5% and 22% for predicting no change", "least_change_taken_as_resolved": "13%"}, "mean bond length": {"bar": "missed, with an error in a change of 2.7% among films, against a bar of 2% and 22% for predicting no change", "least_change_taken_as_resolved": "4%"}, "mean coordination number": {"bar": "missed, with an error in a change of 13% (15% among films), against a bar of 10% and 69% for predicting no change", "least_change_taken_as_resolved": "17%"}}, "failed": {"Tauc gap, between like materials": "an error in a change of 29%, against a bar of 9% and 24% for predicting no change"}}, "atoms_in_the_cell": {"Sb": 24, "Te": 76}, "density_g_per_cm3": 5.946, "youngs_modulus_gpa": 20.839, "mean_coordination": 2.66, "mean_bond_length_angstrom": 2.919, "formation_energy_ev_per_atom": 0.054, "bulk_modulus_gpa": 16.59, "shear_modulus_gpa": 8.073, "failures": [], "structure_from_the_learned_potential": {"cubic_cell_side_angstrom": 15.029, "positions_angstrom": {"Sb": [[10.763, 0.663, 7.368], [11.8, 1.181, 11.472], [1.563, 1.216, 8.212], [2.877, 1.257, 11.983], [0.365, 7.529, 4.318], [7.424, 14.209, 10.383], [12.872, 3.988, 0.357], [7.048, 10.832, 12.963], [7.126, 8.977, 2.326], [1.417, 2.477, 1.193], [14.473, 3.661, 4.84], [1.8, 5.807, 13.523], [3.609, 13.443, 11.957], [1.051, 9.345, 12.008], [11.671, 4.442, 8.856], [6.682, 4.803, 3.02], [4.596, 4.678, 9.006], [9.18, 6.509, 14.766], [6.645, 0.422, 5.387], [5.646, 7.347, 6.311], [4.689, 13.54, 2.499], [11.113, 0.618, 0.331], [6.084, 7.902, 10.234], [13.153, 12.291, 13.985]], "Te": [[11.126, 12.85, 1.051], [6.605, 9.825, 7.614], [14.611, 14.972, 1.581], [1.913, 10.659, 9.558], [7.382, 5.886, 8.375], [4.982, 1.841, 14.388], [13.668, 0.277, 13.514], [10.204, 3.063, 5.347], [10.494, 5.013, 2.075], [12.404, 13.187, 4.334], [4.52, 0.494, 8.141], [7.474, 4.468, 11.736], [8.228, 8.259, 12.236], [4.995, 5.714, 11.932], [8.764, 1.762, 1.782], [4.47, 9.305, 3.86], [9.342, 0.062, 12.923], [8.713, 11.603, 10.504], [9.014, 9.594, 6.24], [1.158, 5.435, 6.306], [12.377, 10.514, 5.226], [14.215, 14.01, 6.243], [1.01, 11.165, 2.606], [12.792, 6.776, 5.428], [0.817, 11.712, 14.88], [7.269, 12.873, 1.472], [1.774, 2.009, 4.339], [1.305, 14.219, 3.828], [4.593, 10.132, 11.7], [12.592, 1.266, 2.925], [9.678, 9.12, 0.664], [3.104, 7.515, 2.145], [2.498, 15.022, 14.664], [0.909, 6.717, 10.925], [11.93, 9.64, 13.259], [5.405, 12.38, 5.074], [13.671, 10.627, 11.266], [4.099, 5.298, 4.237], [9.677, 2.3, 9.364], [1.982, 3.613, 9.703], [11.354, 7.58, 3.01], [0.777, 14.838, 10.52], [12.743, 6.384, 13.867], [12.611, 13.618, 8.668], [1.536, 9.802, 5.665], [10.9, 3.372, 13.048], [10.552, 6.141, 10.822], [7.213, 3.157, 6.04], [3.517, 7.34, 8.309], [9.076, 0.044, 3.984], [8.041, 6.927, 4.302], [4.97, 12.905, 9.434], [13.802, 3.166, 10.504], [2.933, 13.166, 6.209], [5.415, 10.746, 0.477], [8.275, 11.314, 3.832], [5.751, 1.993, 10.167], [3.59, 8.576, 14.516], [13.682, 2.191, 7.837], [7.537, 3.032, 14.164], [14.827, 10.351, 7.776], [5.069, 1.199, 3.08], [13.664, 9.488, 2.539], [10.076, 12.373, 12.967], [11.019, 11.455, 7.671], [14.987, 4.952, 2.28], [10.127, 5.576, 6.58], [13.738, 6.776, 8.32], [3.799, 4.071, 0.67], [6.14, 13.931, 13.096], [8.454, 13.967, 7.368], [11.428, 8.172, 9.137], [0.284, 3.354, 13.567], [4.347, 3.306, 6.408], [0.006, 7.674, 14.792], [6.444, 6.478, 0.612]]}}, "structure_relaxed_by_dft": {"cubic_cell_side_angstrom": 15.218, "positions_angstrom": {"Sb": [[10.731, 0.725, 7.507], [11.89, 1.156, 11.643], [1.457, 1.072, 8.356], [2.723, 1.07, 12.204], [0.284, 7.625, 4.471], [7.552, 14.376, 10.431], [13.147, 4.176, 0.657], [7.548, 11.118, 13.112], [7.179, 9.231, 2.483], [1.646, 2.196, 1.187], [14.549, 3.703, 5.067], [2.131, 5.168, 13.474], [3.743, 13.529, 12.0], [0.868, 9.261, 12.118], [11.843, 4.475, 9.114], [6.696, 5.05, 2.719], [4.593, 4.657, 9.172], [9.055, 6.954, 14.75], [6.626, 0.54, 5.38], [5.683, 7.333, 6.125], [4.284, 13.836, 2.687], [11.115, 0.735, 0.243], [6.32, 7.958, 9.97], [13.851, 12.344, 14.398]], "Te": [[10.721, 13.209, 0.986], [6.708, 9.755, 7.374], [14.817, 15.217, 1.596], [1.993, 10.688, 9.861], [7.361, 5.628, 8.342], [5.248, 1.817, 14.31], [13.748, 0.101, 13.629], [10.158, 3.202, 5.529], [10.829, 5.246, 2.199], [12.333, 13.235, 4.533], [4.487, 0.731, 8.003], [7.62, 4.348, 11.588], [8.648, 8.487, 12.339], [5.298, 6.001, 11.998], [8.868, 1.997, 1.712], [4.593, 9.394, 4.138], [9.462, 0.066, 12.966], [8.764, 11.759, 10.528], [9.213, 9.703, 6.118], [1.161, 5.446, 6.378], [12.517, 10.59, 5.387], [14.035, 14.216, 6.466], [1.158, 11.253, 2.437], [12.918, 6.891, 5.519], [1.334, 11.435, 14.862], [6.938, 13.116, 1.689], [1.573, 1.876, 4.912], [1.089, 14.428, 4.056], [5.044, 10.329, 11.559], [12.679, 1.29, 2.793], [9.85, 9.313, 0.871], [3.139, 7.617, 2.539], [2.675, 15.109, 14.871], [0.63, 6.693, 10.777], [12.059, 9.935, 13.84], [5.027, 12.838, 5.301], [13.585, 11.249, 11.776], [4.004, 5.336, 3.891], [9.805, 2.416, 9.618], [1.918, 3.55, 9.854], [11.489, 7.794, 3.135], [0.725, 14.8, 10.731], [13.517, 6.448, 14.164], [12.528, 13.783, 8.84], [1.463, 9.978, 5.89], [11.362, 3.465, 13.251], [10.931, 6.164, 11.278], [7.113, 3.369, 5.845], [3.786, 7.556, 8.534], [9.164, 0.38, 3.944], [8.107, 6.873, 4.309], [5.031, 13.325, 9.428], [14.086, 3.083, 10.657], [2.568, 13.308, 6.529], [5.624, 10.89, 0.558], [8.203, 11.6, 3.972], [5.93, 2.114, 10.051], [3.639, 8.61, 13.193], [13.794, 2.193, 8.014], [7.727, 3.167, 14.093], [15.086, 10.544, 8.079], [4.903, 1.291, 3.097], [14.033, 9.614, 2.545], [10.393, 12.545, 13.444], [11.027, 11.377, 7.804], [0.119, 4.876, 2.522], [10.124, 5.639, 6.956], [14.03, 6.945, 8.627], [3.91, 4.085, 0.287], [6.243, 14.106, 13.216], [8.435, 14.244, 7.452], [11.844, 8.355, 9.708], [0.312, 2.996, 13.951], [4.311, 3.372, 6.52], [0.809, 7.196, 15.055], [6.349, 6.969, 0.479]]}}, "run_times": ["melt and quench on a learned NEP in LAMMPS, and an anneal on PET-MAD-S 1.6, 6 runs (100 atoms): 1,044 to 1,622 s each on 4 vCPUs (AMD EPYC).", "r²SCAN+rVV10 relaxation in VASP, 5 runs (100 atoms): 1,439 to 3,147 s each on 16 vCPUs (AMD EPYC, Intel Xeon).", "a step, with no result, 3 runs: 70 to 155 s each on 16 vCPUs (AMD EPYC, Intel Xeon).", "r²SCAN+rVV10 elastic constants in VASP, 5 runs (100 atoms): 1,334 to 3,059 s each on 16 vCPUs (AMD EPYC, Intel Xeon).", "HSE06 levels in VASP, 3 runs (100 atoms): 219 to 237 s each on 16 vCPUs (AMD EPYC).", "r²SCAN optical spectrum in VASP, 3 runs (100 atoms): 652 to 709 s each on 16 vCPUs (AMD EPYC)."]}